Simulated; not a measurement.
{"formula": "InAl7N8", "space_group": "Cm", "property": "a dopant's or impurity's charge states, levels and formation energy", "of": {"defect": "Mg on In's site"}, "series": ["Guests on In's site in InAl7N8 (Cm)", "Mg on In's site in different crystals"], "results": {"r²SCAN": {"method": {"name": "r²SCAN supercell at one k-point, searched from several starting structures in PBEsol, corrected for its size, and set against HSE06's band edges, with the energies of the states that are stable or nearly so from a larger supercell of 128 atoms", "program": "VASP 6.6.1 for the supercells and the alignment of the band edges, and our DFT code for the host's permittivities, gap in HSE06 and competing phases, with our own scripts for the search, the relaxations and the size correction", "known_error": "As it's run here, 23 levels of single acceptors were 0.20 eV from measured ones on average, or 48% of their mean depth, and mostly too deep. It gave no value for 1 more, which may be the harder ones. The tests of the method as it's run here weren't blind: the calculation, and our rules for which values count, were refined after results on those cases had been seen, though nothing was fitted to them. With earlier builds and no larger supercell, a blind test missed our pass mark on 15 acceptors, whose depths were 0.20 eV from measured ones on average (75% of the mean depth), and mostly too large. Localised holes have come out as much as 0.8 eV too deep, which for Zn in Ga₂O₃ was 108% of the measured depth. Formation energies were checked only for 8 interstitial 3d metals in Si, and were 0.43 eV (16%) from measured ones on average, and mostly too low.", "formation_energies": "They are VASP's, all raised by 0.10 eV, which is our DFT code's difference from it on single points at a charge of −1, each with its own elements. That is because VASP's PAW files here are lighter."}, "values": {"host_band_gap_in_HSE06_eV": 4.53, "stable_charges": [0, -1], "further_charges_may_be_stable": true, "transition_levels": [{"charges": "0/-1", "rests_on": "the carrier's orbital in the distorted cell without it, which avoids self-interaction", "above_valence_band_eV": 1.01, "below_conduction_band_eV": 3.52, "kind": "hole localised at the defect"}], "formation_energy_with_fermi_level_at_valence_band_top_eV": {"0": 1.23, "-1": 2.24}, "formation_energy_with_fermi_level_in_mid_gap_eV": -0.02, "growth_for_these_energies": {"chemical_potentials_from_elements_at_0_K_eV": {"Mg": -1.4, "In": 0.0}, "in_equilibrium_with": ["the phases into which the crystal would decompose, in its place", "elemental In", "solid InN from the Materials Project", "solid Mg₃N₂ from the Materials Project"]}, "unpaired_electrons": {"0": 1, "-1": 0}, "capture_of_a_carrier": {"charge_before": 0, "captures": "electron", "zero_phonon_line_eV": 3.52, "relaxation_energy_eV": 0.65, "mean_phonon_energy_meV": 74, "huang_rhys_factor": 8.9, "classical_barrier_to_nonradiative_capture_eV": 3.13, "emission_peak_if_radiative_eV": 2.86, "emission_width_at_300_K_eV": 0.55}}, "bader_charges": {"method": "Bader's partition of r²SCAN's density in our DFT code, on VASP's structures and spins, in units of e. They are usually much smaller than formal charges.", "by_the_cell's_charge": {"−1": {"guest": 1.69, "atom_that_it_replaces": 1.54, "nearest_neighbours": [{"element": "N", "count": 4, "mean_charge": -2.48, "in_the_perfect_crystal": -2.27}]}}}, "second_code": {"method": "Our DFT code repeated the stable states in r²SCAN as single points on VASP's structures and spins, with its own PAW files and its own energies of the elements. It then searched each for a lower electronic state, with the spin free and the atoms held. The structures, the band edges, any change in a larger supercell and any hydrogen-like estimate are taken from the first calculation, so those aren't checked. For a localised carrier only the closed shell at its structure was repeated, since its energy is taken from that.", "levels_above_valence_band": {"(0/−1)": {"VASP_eV": 1.01, "dft_eV": 1.01, "difference_as_percent_of_the_gap": 0.0}}, "formation_energy_from_the_elements_in_mid_gap": {"VASP_eV": -1.53, "dft_eV": -1.43, "difference_as_percent": 6.7}, "search_by_charge": {"−1": "It found no state more than 0.05 eV lower."}}}, "HSE06": {"method": {"name": "HSE06 supercell at one k-point, with the atoms relaxed from where r²SCAN left them after a search in PBEsol, and from its own state with a further hole, and corrected for its size, with r²SCAN's changes of energy in a larger supercell of 128 atoms", "program": "Our DFT code, after the semilocal runs in VASP 6.6.1, with our own scripts for the search, the relaxations and the size correction", "known_error": "As it's run here, 22 levels of single acceptors were 0.12 eV from measured ones on average, or 29% of their mean depth. It gave no value for 2 more, which may be the harder ones. The tests of the method as it's run here weren't blind: the calculation, and our rules for which values count, were refined after results on those cases had been seen, though nothing was fitted to them. It usually binds a localised hole less deeply than the study in r²SCAN does."}, "values": {"host_band_gap_eV": 4.54, "stable_charges": [0, -1], "further_charges_may_be_stable": true, "transition_levels": [{"charges": "0/-1", "above_valence_band_eV": 0.65, "below_conduction_band_eV": 3.89}], "capture_of_a_carrier": {"charge_before": 0, "captures": "electron", "zero_phonon_line_eV": 3.89, "relaxation_energy_eV": 0.76, "mean_phonon_energy_meV": 72, "huang_rhys_factor": 10.6, "classical_barrier_to_nonradiative_capture_eV": 3.23, "emission_peak_if_radiative_eV": 3.13, "emission_width_at_300_K_eV": 0.59}}}, "DD-RSH-CAM": {"method": {"name": "DD-RSH-CAM supercell at one k-point, with the atoms relaxed from where r²SCAN left them after a search in PBEsol, and from its own state with a further hole, and corrected for its size, with r²SCAN's changes of energy in a larger supercell of 128 atoms", "program": "Our DFT code, after the semilocal runs in VASP 6.6.1, with our own scripts for the search, the relaxations and the size correction", "known_error": "As it's run here, 20 levels of single acceptors were 0.53 eV from measured ones on average, or 122% of their mean depth, and mostly too deep. We count that as a miss. It gave no value for 4 more, which may be the harder ones. The tests of the method as it's run here weren't blind: the calculation, and our rules for which values count, were refined after results on those cases had been seen, though nothing was fitted to them. Localised holes have come out over 1 eV too deep, which for Li in MgO is over 150% of the measured depth."}, "values": {"host_band_gap_eV": 5.22, "stable_charges": [1, 0, -1], "further_charges_may_be_stable": true, "transition_levels": [{"charges": "+1/0", "above_valence_band_eV": 0.62, "below_conduction_band_eV": 4.59}, {"charges": "0/-1", "above_valence_band_eV": 1.25, "below_conduction_band_eV": 3.97}], "capture_of_a_carrier": {"charge_before": 0, "captures": "electron", "zero_phonon_line_eV": 3.97, "relaxation_energy_eV": 0.92, "mean_phonon_energy_meV": 72, "huang_rhys_factor": 12.8, "classical_barrier_to_nonradiative_capture_eV": 2.54, "emission_peak_if_radiative_eV": 3.05, "emission_width_at_300_K_eV": 0.64}}}}, "agreement": "The functionals r²SCAN, HSE06 and DD-RSH-CAM agree that this defect can turn negative (an acceptor level), but not on whether it can also turn positive (a donor level): in r²SCAN and HSE06 it is stable at a charge of 0 and −1; in DD-RSH-CAM at +1, 0 and −1. A level counts here however deep it is, and needn't dope the crystal. Further charges may be stable in each. The one level that can be compared is (0/−1): r²SCAN, HSE06 and DD-RSH-CAM put it 22%, 14% and 24% of the way up their gaps, and differ by 10% of the gap. These results aren't independent: the hybrids start from r²SCAN's structures and spins, from each other's, or from their own with a further hole, and try no other charge, and r²SCAN takes HSE06's band edges. At a charge of +1 their spins differ, with a net moment of 0 μB in r²SCAN, 0 μB in HSE06 and 2 μB in DD-RSH-CAM.", "formation_energy_from_the_elements_in_mid_gap": {"about": "The guest comes from its element at 0 K, and any atom that it replaces returns to its own, so no compound limits their chemical potentials. The Fermi level is in the middle of HSE06's gap, and each method has its own lowest charge there. The elements have r²SCAN's structures and magnetic orders in each method, but for weak moments and moves worth under 0.05 eV, and any change that r²SCAN found in a larger supercell is added in each, unless the notes on HSE06 say otherwise. Unless it's noted otherwise, the r²SCAN and rev-vdW-DF2 values are VASP's, shifted by our DFT code's difference from it on single points in r²SCAN. The HSE06 value comes from the same code and supercells as its levels, with no dispersion forces. The rev-vdW-DF2 value comes from single points in VASP on r²SCAN's structures and spins, at each charge within 0.5 eV of the lowest in r²SCAN. HSE06's and rev-vdW-DF2's formation energies haven't been checked against measurements.", "r²SCAN": {"program": "VASP, shifted towards our DFT code", "charge": -1, "energy_eV": -1.43}, "HSE06": {"program": "our DFT code", "charge": -1, "energy_eV": -1.46, "by_charge_with_fermi_level_at_valence_band_top_eV": {"0": 0.16, "−1": 0.81}}, "rev-vdW-DF2": {"program": "VASP, shifted towards our DFT code", "charge": -1, "energy_eV": -1.64}, "agreement": {"on_the_sign": "they agree", "spread_eV": 0.21, "spread_as_percent_of_the_mean_size": 14}}, "explaining_quantities": {"about": "These are for the first supercell, and the charges that came out stable, except those whose energy is only an estimate. Each functional relaxes from the last one's structure, and stops once it's predicted to gain under 8 meV more (16 in r²SCAN, after its first step), so distances may be a few hundredths of an Å off its own minimum, or still the last one's. One k-point can split bonds that should be equal, by as much as 6% for a soft centre in a narrow gap, and so a splitting of that size doesn't show a real distortion. A guest's move off its site may be false too. Orbitals are Kohn–Sham ones at the supercell's one k-point, which misses the band edges, and count from that functional's own valence-band top with no correction for the cell's charge, so they aren't transition levels. The nearest atoms needn't all be bonded.", "host_band_edges_on_r²SCAN's_structure_with_the_mean_potentials_aligned": {"r²SCAN": {"valence_band_top_eV": 0.0, "conduction_band_bottom_eV": 3.81}, "HSE06": {"valence_band_top_eV": -0.63, "conduction_band_bottom_eV": 3.9}}, "host_static_permittivity_in_r²SCAN_principal_values": [8.3, 8.3, 9.5], "r²SCAN": {"moments_and_shares": "within VASP's atomic spheres", "nearest_atoms_of_the_replaced_atom_Å": {"N": [2.08, 2.08, 2.09, 2.11]}, "by_charge": {"0": {"nearest_atoms_Å": {"N": [1.98, 1.98, 2.02, 2.14]}, "guest_off_its_site_Å": 0.05, "largest_move_of_a_host_atom_Å": 0.09, "percent_of_the_trapped_carrier_on_the_guest": 4}, "-1": {"nearest_atoms_Å": {"N": [2.01, 2.01, 2.02, 2.05]}, "guest_off_its_site_Å": 0.02, "largest_move_of_a_host_atom_Å": 0.08, "the_cell's_moment_μB": 0, "highest_filled_orbital": {"eV": 0.14, "percent_on_the_guest": 3}, "lowest_empty_orbital": {"eV": 4.87, "percent_on_the_guest": 0}}}}, "HSE06": {"moments_and_shares": "Hirshfeld's and Voronoi's, in our DFT code", "nearest_atoms_of_the_replaced_atom_Å": {"N": [2.08, 2.08, 2.08, 2.11]}, "by_charge": {"0": {"nearest_atoms_Å": {"N": [1.98, 1.98, 2.02, 2.17]}, "guest_off_its_site_Å": 0.06, "largest_move_of_a_host_atom_Å": 0.08, "the_cell's_moment_μB": 1, "moment_on_the_guest_μB": 0.04, "highest_filled_orbital": {"eV": 0.0, "percent_on_the_guest": 2}, "lowest_empty_orbital": {"eV": 1.12, "percent_on_the_guest": 6}}, "-1": {"nearest_atoms_Å": {"N": [2.01, 2.01, 2.02, 2.05]}, "guest_off_its_site_Å": 0.02, "largest_move_of_a_host_atom_Å": 0.08, "the_cell's_moment_μB": 0, "highest_filled_orbital": {"eV": 0.06, "percent_on_the_guest": 3}, "lowest_empty_orbital": {"eV": 5.64, "percent_on_the_guest": 0}}}}, "DD-RSH-CAM": {"moments_and_shares": "Hirshfeld's and Voronoi's, in our DFT code", "nearest_atoms_of_the_replaced_atom_Å": {"N": [2.08, 2.08, 2.08, 2.11]}, "by_charge": {"+1": {"nearest_atoms_Å": {"N": [1.97, 1.99, 2.12, 2.14]}, "guest_off_its_site_Å": 0.04, "largest_move_of_a_host_atom_Å": 0.1, "the_cell's_moment_μB": 2, "moment_on_the_guest_μB": 0.09, "highest_filled_orbital": {"eV": -0.08, "percent_on_the_guest": 2}, "lowest_empty_orbital": {"eV": 1.91, "percent_on_the_guest": 8}}, "0": {"nearest_atoms_Å": {"N": [1.98, 1.98, 2.02, 2.19]}, "guest_off_its_site_Å": 0.07, "largest_move_of_a_host_atom_Å": 0.09, "the_cell's_moment_μB": 1, "moment_on_the_guest_μB": 0.04, "highest_filled_orbital": {"eV": -0.02, "percent_on_the_guest": 2}, "lowest_empty_orbital": {"eV": 2.39, "percent_on_the_guest": 8}}, "-1": {"nearest_atoms_Å": {"N": [2.01, 2.01, 2.02, 2.05]}, "guest_off_its_site_Å": 0.02, "largest_move_of_a_host_atom_Å": 0.07, "the_cell's_moment_μB": 0, "highest_filled_orbital": {"eV": 0.05, "percent_on_the_guest": 2}, "lowest_empty_orbital": {"eV": 6.42, "percent_on_the_guest": 1}}}}}, "structure": {"host": {"relaxed_in": "r²SCAN", "relaxed_by": "our DFT code", "cell": {"a": 10.17, "b": 6.315, "c": 7.464, "beta": 132.77}, "sites": [["In", "2a", 0, 0, 0], ["Al", "2a", 0.0872, 0, 0.6678], ["Al", "2a", 0.5008, 0, 0.0076], ["Al", "2a", 0.5767, 0, 0.6676], ["Al", "4b", 0.2497, 0.2528, 0.5039], ["Al", "4b", 0.3373, 0.2498, 0.1753], ["N", "2a", 0.2086, 0, 0.0022], ["N", "2a", 0.277, 0, 0.6695], ["N", "2a", 0.6919, 0, 0.0059], ["N", "2a", 0.7506, 0, 0.6437], ["N", "4b", 0.0273, 0.2674, 0.1858], ["N", "4b", 0.439, 0.2528, 0.5054]], "starting_structure": "an ordered model of a disordered alloy, made by putting other elements into a structure from the Materials Project or the Crystallography Open Database and relaxing it with the learned potential PET-OMat"}, "defect_in_r²SCAN": {"supercell_vectors_Å": [[-5.07, 6.315, 5.478], [5.07, 6.315, -5.478], [-5.1, 6.315, -5.481]], "the_16_nearest_atoms_from_the_guest_by_charge_Å": {"0": [["N", -0.65, 1.63, 0.92], ["N", -0.65, -1.63, 0.91], ["N", 2.02, 0.0, -0.06], ["N", -0.74, 0.0, -2.0], ["Al", 2.49, -1.56, 0.89], ["Al", 2.49, 1.56, 0.89], ["Al", -2.52, -1.57, 0.9], ["Al", -2.52, 1.57, 0.9], ["Al", -0.03, 1.58, 2.67], ["Al", -0.03, -1.58, 2.67], ["Al", -0.04, -3.13, 0.0], ["Al", -0.04, 3.13, 0.0], ["Al", 2.55, 0.0, -1.84], ["Al", 0.0, -1.61, -2.74], ["Al", 0.0, 1.61, -2.74], ["N", -3.18, 0.0, -0.02]], "-1": [["N", -0.62, 1.64, 0.98], ["N", -0.62, -1.64, 0.98], ["N", -0.69, 0.0, -1.9], ["N", 2.05, 0.0, 0.0], ["Al", -2.49, 1.56, 0.94], ["Al", -2.49, -1.56, 0.94], ["Al", 2.51, 1.55, 0.93], ["Al", 2.51, -1.55, 0.93], ["Al", -0.03, -1.54, -2.69], ["Al", -0.02, 1.54, -2.69], ["Al", 2.54, 0.0, -1.8], ["Al", -0.03, -3.12, 0.04], ["Al", -0.03, 3.12, 0.04], ["Al", -2.57, 0.0, -1.81], ["Al", -0.01, 1.59, 2.72], ["Al", -0.01, -1.58, 2.72]]}}}, "notes": {"on all the methods": ["Charges from +1 to −1 were calculated, in a supercell of 64 atoms whose images lie 9.8 Å apart. There, at one mean-value k-point, away from Γ, VASP relaxed 20 defect structures with PBEsol, and then, with r²SCAN, the best at each charge that the defect held. A relaxation stops, often at its first step in the second functional, once it is predicted to gain under 4 meV more in the first or 8 meV in the second (16 after its first step), and that gain is counted. One that runs out of steps may have up to 50 meV left. The size correction (after Kumagai and Oba) uses a static permittivity of 8.3 to 9.5 by axis. Of the structures in PBEsol, 4 began from random distortions, at a charge of −1. Where PBEsol left other forms near the best there, the lowest few were relaxed in r²SCAN too. That stage found no clearly lower state that is counted.", "Only the nearest neighbours are listed, so longer bonds may be left out.", "Every value leaves out spin–orbit coupling, which in r²SCAN hardly changes the host's gap.", "The host was relaxed with its symmetry kept. On a coarser k-mesh that both codes took, VASP's gap with the supercell's PAW files differs from our DFT code's in HSE06 by −0.011 eV (−0.2%), and in DD-RSH-CAM by −0.041 eV (−0.8%). The conduction-band bottom is set by our DFT code's gap, so depths below it from VASP's cells would change by as much against VASP's own.", "DD-RSH-CAM's share of exact exchange comes from the electronic permittivity in r²SCAN, and wasn't made self-consistent. Fitted to the screening in the random-phase approximation on r²SCAN's bands, its inverse range is 1.43 Å⁻¹.", "The search can still miss a lower structure. In 91 settled defects of a random sample, twelve further random starting structures at each charge that they held lowered the least energy at some Fermi level by over 0.1 eV in 11, in r²SCAN's first supercell. The median of those falls was 0.4 eV (17% of the gap), and the largest 1.9 eV. Counting unstable charges too, 27 of 424 states fell by over 0.1 eV. This record's values include no such further random structures.", "To scale any error here, 0.1 eV is 2.2% of this crystal's gap in HSE06. The tests and other runs of ours that the methods' notes cite mostly used earlier builds of the programs."], "on r²SCAN": ["Aligned by the mean electrostatic potential, HSE06's valence-band top lies 0.63 eV below r²SCAN's, and its conduction-band bottom 0.09 eV above r²SCAN's, whose gap is 3.81 eV with the supercell's settings. Unless it is said below, a deep level stays put while those edges move, so its depth changes by that edge's shift.", "With r²SCAN, VASP also relaxed the states that are stable or nearly so in a larger supercell, of 128 atoms whose images lie 12.0 Å apart, and corrected them likewise. That changed their energies by −0.06 eV at 0 with the hole trapped and −0.01 eV at −1. The results include those changes, while the structures and the relaxation that follows a capture are the first cell's. Any other charge takes the change of the nearest one that was repeated without a trapped carrier. Counting from the valence-band top, the first cell alone gave (0/−1) at 0.96 eV.", "At the level (0/−1) the hole is localised on a single N (one with 3 Al and 1 Mg neighbours). Its energy is taken from the orbital that it empties, in the distorted cell with that orbital filled, since r²SCAN would spread it out, and moves with the valence-band top from r²SCAN to HSE06. It isn't known whether the defect can turn positive, since no starting structure put a second hole into the first one's distortion.", "At a charge of −1, it has 4 N at 2.01 to 2.05 Å, where In had 4 N at 2.08 to 2.11 Å. At a charge of 0 the defect has the localised hole. 60% of its orbital is on one N. The N's 3 bonds to Al, of 1.86 Å, lengthen by 0.07 Å, and its bond to Mg, of 2.02 Å, lengthens by 0.12 Å.", "By these energies the crystal can't form from N₂ at 1000 K and 1 bar (−1.03 eV for N), so, of the growths that its competing phases allow, the one that needs the least of that gas is taken, whether or not it is the best. These energies put the crystal 45 meV per atom above its competing phases of other formulas, so it is taken as level with them, which narrows the chemical potentials' range or fixes them.", "At a charge of 0 the defect can capture an electron from the conduction-band bottom, which frees 3.52 eV. The atoms then move, by 1.0 amu^½ Å in mass-weighted distance, and give 0.65 eV to phonons, so the emission peaks at 2.86 eV. Of that relaxation, 0.21 eV is the correction for the cell's size, mostly for the ions' polarisation beyond it. The motion and its forces are only those within the cell. By the forces that set off that motion, the phonons' mean energy is 74 meV, and so the Huang–Rhys factor is 8.9. That makes the band 0.52 eV wide at half its height in the cold, and 0.55 eV at 300 K. The two states' parabolas cross 3.1 eV up, which is the classical barrier to capture without light. Any error in HSE06's gap passes into these energies. Stiff modes rule the phonons' mean energy, so the Huang–Rhys factor is a lower bound. In our tests of an earlier version of this method in GaN, emission peaks were 0.15 to 0.9 eV too low, or 4 to 26% of its gap.", "With the Fermi level at the valence-band top, the formation energy is 2.76 eV at a charge of +1. By these runs that charge is never stable, and in a larger cell the defect may not keep it.", "With the Fermi level less than 2.29 eV below the conduction-band bottom its energy is below zero, so it would form until it had pushed the Fermi level back.", "HSE06 often makes so wide a gap too narrow, by a few tenths of an eV or, in the widest, by over 2 eV, so levels may lie further from one edge or both than is given, and one just inside the true gap may be missed. The edges' error also passes into the formation energies of charged states, and of those with a shallow or localised carrier.", "The chemical potentials rest on energies at 0 K in r²SCAN, by our DFT code, of the elements, the host and any competing phases, each relaxed within its symmetry and searched for lower magnetic states in small cells. Those phases were picked from lists of known and predicted crystals by earlier calculations and learned potentials' estimates, so one may have been missed. Unmeasured cells that seem to be only the host with a little of the guest weren't counted."], "on HSE06": ["Our DFT code then relaxed the perfect cell and four of the defect's structures in HSE06, on the same lattice. The perfect cell's atoms moved by up to 0.01 Å, which gained 0.01 eV, and the defect's structures were given the same moves beforehand. The valence-band top and the gap of 4.54 eV are HSE06's by our DFT code for the crystal's own cell, whose atoms were relaxed likewise, but on a k-mesh and with its symmetry kept. That widened the gap by 0.01 eV.", "At each structure's end our DFT code searched for a lower electronic state, with the net spin free. The atoms were held in that search, so it can miss a state that is lower only once they have moved. For the states that count it found none more than 0.03 eV lower.", "At a charge of +1 the defect was also relaxed from this hybrid's state at a charge of 0, with a further hole put on another N nearby, which gave no clearly lower state with that hole trapped.", "With r²SCAN, VASP also relaxed the states that are stable or nearly so in a larger supercell, of 128 atoms whose images lie 12.0 Å apart, and corrected them likewise. That changed their energies by −0.06 eV at 0 and −0.01 eV at −1. HSE06 wasn't run in that cell, and its energies at those charges are given the same changes. Any other charge takes the change of the nearest one that was repeated without a trapped carrier. Where its own hole is spread and not trapped, that state takes the change of the one without it.", "As the Fermi level rises through the gap, the defect's charge goes from 0 to −1. (0/−1) lies 0.65 eV above the valence-band top and 3.89 eV below the conduction-band bottom. No positive state was found to be stable in the gap.", "Counting from the valence-band top, the study from r²SCAN's energies, in HSE06's gap of 4.53 eV on r²SCAN's structure, has (0/−1) at 1.01 eV. That study's energy at a charge of 0 isn't plain r²SCAN's, whose self-interaction tends to spread a carrier. The trapped hole's energy is taken from its orbital, as calculated in the same structure without that carrier.", "At a charge of −1, it has 4 N at 2.01 to 2.05 Å, where In had 4 N at 2.07 to 2.10 Å. At a charge of 0, with one unpaired electron and 60% of the atoms' spin on one N, it has 4 N at 1.98 to 2.17 Å, where In had 4 N at 2.07 to 2.10 Å.", "The defect's own relaxation in HSE06 gained 0.01 eV at +1, 0.01 eV at 0 and 0.00 eV at −1. With self-interaction taken out, the study in r²SCAN traps a hole 1.01 eV from the valence-band top, at a charge of 0. Methods can differ by half an eV or more on such a carrier, even on one structure.", "At a charge of 0 the defect can capture an electron from the conduction-band bottom, which frees 3.89 eV. The atoms then move, by 1.1 amu^½ Å in mass-weighted distance, and give 0.76 eV to phonons, so the emission peaks at 3.13 eV. Of that relaxation, 0.20 eV is the correction for the cell's size, mostly for the ions' polarisation beyond it. The motion and its forces are only those within the cell. By the forces that set off that motion, the phonons' mean energy is 72 meV, and so the Huang–Rhys factor is 11. That makes the band 0.55 eV wide at half its height in the cold, and 0.59 eV at 300 K. The two states' parabolas cross 3.2 eV up, which is the classical barrier to capture without light. Any error in HSE06's gap passes into these energies. Stiff modes rule the phonons' mean energy, so the Huang–Rhys factor is a lower bound. This hybrid's light, as it's calculated here, wasn't checked against measurement.", "HSE06 often makes so wide a gap too narrow, by a few tenths of an eV or, in the widest, by over 2 eV, so levels may lie further from one edge or both than is given, and one just inside the true gap may be missed.", "The search can miss holes that are trapped on separate anions, and the hybrid was given a further start for them only where its notes say so, on one choice of atoms. So a state with several holes may lie lower than any here, by some tenths of an eV or more, which would move or add levels on the valence band's side."], "on DD-RSH-CAM": ["Our DFT code then relaxed the perfect cell and four of the defect's structures in DD-RSH-CAM, on the same lattice. The perfect cell's atoms moved by up to 0.01 Å, which gained 0.01 eV, and the defect's structures were given the same moves beforehand. The valence-band top and the gap of 5.22 eV are DD-RSH-CAM's by our DFT code for the crystal's own cell, whose atoms were relaxed likewise, but on a k-mesh and with its symmetry kept. That widened the gap by 0.01 eV. DD-RSH-CAM's share of exact exchange falls from 100% at short range to 22% at long range, which is the inverse of the crystal's electronic permittivity, and is half way between at 0.3 Å.", "At each structure's end our DFT code searched for a lower electronic state, with the net spin free. The atoms were held in that search, so it can miss a state that is lower only once they have moved. For the states that count it found none more than 0.03 eV lower.", "At a charge of +1 the defect was also relaxed from this hybrid's state at a charge of 0, with a further hole put on another N nearby, which gave the state that counts, whose gain on relaxing is from there. It takes the larger supercell's change at 0, whatever is said of its own charge.", "With r²SCAN, VASP also relaxed the states that are stable or nearly so in a larger supercell, of 128 atoms whose images lie 12.0 Å apart, and corrected them likewise. That changed their energies by −0.06 eV at 0 and −0.01 eV at −1. DD-RSH-CAM wasn't run in that cell, and its energies at those charges are given the same changes. Any other charge takes the change of the nearest one that was repeated without a trapped carrier. Where its own hole is spread and not trapped, that state takes the change of the one without it.", "As the Fermi level rises through the gap, the defect's charge goes from +1 to 0, then −1. (+1/0) lies 0.62 eV above the valence-band top and 4.59 eV below the conduction-band bottom. (0/−1) lies 1.25 eV above the valence-band top and 3.97 eV below the conduction-band bottom.", "Counting from the valence-band top, the study from r²SCAN's energies, in HSE06's gap of 4.5 eV, has (0/−1) at 1.01 eV. That puts (0/−1) 3.52 eV below HSE06's conduction-band bottom. That study's energy at a charge of 0 isn't plain r²SCAN's, whose self-interaction tends to spread a carrier. The trapped hole's energy is taken from its orbital, as calculated in the same structure without that carrier.", "At a charge of −1, it has 4 N at 2.01 to 2.05 Å, where In had 4 N at 2.07 to 2.11 Å. At a charge of 0, with one unpaired electron and 67% of the atoms' spin on one N, it has 4 N at 1.98 to 2.19 Å, where In had 4 N at 2.07 to 2.11 Å. At a charge of +1, with two unpaired electrons and 64% of the atoms' spin on two N, it has 4 N at 1.97 to 2.14 Å, where In had 4 N at 2.07 to 2.11 Å.", "The defect's own relaxation in DD-RSH-CAM gained 0.40 eV at +1, 0.03 eV at 0 and 0.00 eV at −1. With self-interaction taken out, the study in r²SCAN traps a hole 1.01 eV from the valence-band top, at a charge of 0. Methods can differ by half an eV or more on such a carrier, even on one structure.", "At a charge of 0 the defect can capture an electron from the conduction-band bottom, which frees 3.97 eV. The atoms then move, by 1.3 amu^½ Å in mass-weighted distance, and give 0.92 eV to phonons, so the emission peaks at 3.05 eV. Of that relaxation, 0.21 eV is the correction for the cell's size, mostly for the ions' polarisation beyond it. The motion and its forces are only those within the cell. By the forces that set off that motion, the phonons' mean energy is 72 meV, and so the Huang–Rhys factor is 13. That makes the band 0.60 eV wide at half its height in the cold, and 0.64 eV at 300 K. The two states' parabolas cross 2.5 eV up, which is the classical barrier to capture without light. Any error in DD-RSH-CAM's gap passes into these energies. Stiff modes rule the phonons' mean energy, so the Huang–Rhys factor is a lower bound. This hybrid's light, as it's calculated here, wasn't checked against measurement.", "The search can miss holes that are trapped on separate anions, and the hybrid was given a further start for them only where its notes say so, on one choice of atoms. So a state with several holes may lie lower than any here, by some tenths of an eV or more, which would move or add levels on the valence band's side.", "A further hole began with its spin parallel to the others. "]}, "run_times": ["HSE06 single point, with a search for lower states, in our DFT code, 2 runs (64 atoms): 43 to 89 s each on 8 vCPUs (AMD EPYC).", "HSE06 relaxation, with a search for lower states, in our DFT code, 5 runs (64 atoms): 68 to 405 s each on 8 vCPUs (AMD EPYC, Intel Xeon).", "HSE06 band edges of the host in our DFT code (16 atoms): 20 s on 16 vCPUs (AMD EPYC).", "HSE06 relaxation of the host's own cell in our DFT code (16 atoms): 82 s on 8 vCPUs (Intel Xeon).", "HSE06 band edges of the host in our DFT code (16 atoms): 69 s on 8 vCPUs (Intel Xeon).", "DD-RSH-CAM single point, with a search for lower states, in our DFT code, 2 runs (64 atoms): 65 to 201 s each on 8 vCPUs (AMD EPYC).", "DD-RSH-CAM relaxation, with a search for lower states, in our DFT code, 5 runs (64 atoms): 85 to 744 s each on 8 vCPUs (AMD EPYC, Intel Xeon).", "DD-RSH-CAM band edges of the host in our DFT code (16 atoms): 29 s on 16 vCPUs (AMD EPYC).", "DD-RSH-CAM relaxation of the host's own cell in our DFT code (16 atoms): 123 s on 8 vCPUs (Intel Xeon).", "DD-RSH-CAM band edges of the host in our DFT code (16 atoms): 55 s on 8 vCPUs (Intel Xeon).", "HSE06 single point of a reference in our DFT code, 2 runs (1 to 2 atoms): 24 s each on 8 vCPUs (AMD EPYC).", "r²SCAN single point, with a search for lower states, in our DFT code, 3 runs (64 atoms): 17 to 52 s each on 8 vCPUs (AMD EPYC).", "r²SCAN single point of a reference in our DFT code, 2 runs (1 to 2 atoms): 3 to 5 s each on 8 vCPUs (AMD EPYC)."]}